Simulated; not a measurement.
{"formula": "Rb3Y2CrSe6", "space_group": "C2/m", "property": "relaxed structure and formation energy", "method": {"name": "r²SCAN+rVV10", "program": "dft"}, "notes": ["A learned potential took the relaxation's first steps, and DFT finished it. No distortion of lower symmetry was looked for, except any that an order of spins or orbitals brings, so the crystal may be unstable against one.", "The hull is built from a list of measured and predicted phases of these elements, in the same method. Most of those were relaxed by a learned potential and then loosely by DFT, which in a few left the potential's cell as it was.", "In our tests the cohesive energies of 22 transition metals missed by 0.4 eV per atom on average, and a compound carries its elements' errors in proportion.", "A label such as Rb1 counts that element's sites, in the structure's order.", "Our list of phases has no other structure of this formula, so none was compared.", "Without a U, the gap in r²SCAN+rVV10 of a compound with moments on an open d shell can be several times too narrow.", "r²SCAN+rVV10 can choose the wrong magnetic order, or give one to a crystal that really has none."], "caution": "Some of these results are doubtful; see the notes after them.", "values": {"formation_energy_eV_per_atom": -1.687, "energy_above_hull_meV_per_atom": 43, "cohesive_energy_eV_per_atom": 4.28, "band_gap_eV": 1.56, "gap_is_direct": false, "least_direct_gap_eV": 1.69, "density_g_per_cm3": 4.69, "volume_Å3_per_atom": 28.3, "magnetic_order": "ferromagnetic", "kind_of_order_is_decided_in_this_method": false, "net_moment_μB_per_formula_unit": 3.0, "dimensions_of_bonding": 3, "is_polar": false, "nearest_neighbours_Å": {"Cr–Se": 2.64, "Y–Se": 2.86, "Rb–Se": 3.34}, "neighbours": {"Rb1": "6 Se (4 at 3.34 and 2 at 3.50 Å)", "Rb2": "6 Se (2 at 3.35, 2 at 3.37 and 2 at 3.46 Å)", "Y": "6 Se (2 at 2.86 and 4 at 2.87 Å) [YSe₆ octahedron, angles 80 to 95°]", "Cr": "6 Se (4 at 2.64 and 2 at 2.65 Å) [CrSe₆ octahedron]", "Se1": "1 Cr at 2.65 Å, 2 Y at 2.87 Å and 3 Rb (2 at 3.37 and 1 at 3.50 Å)", "Se2": "1 Cr at 2.64 Å, 2 Y at 2.86 and 2.87 Å and 3 Rb (1 at 3.34, 1 at 3.35 and 1 at 3.46 Å)"}, "shortest_distances_of_other_pairs_Å": {"Rb–Rb": 3.99}, "lowest_mixture_of_other_formulas": [{"formula": "RbYSe2", "space_group": "R-3m", "share_of_atoms": 0.667, "formation_energy_eV_per_atom": -2.043, "structure_is_by_analogy": true}, {"formula": "RbCrSe2", "space_group": "R-3m", "share_of_atoms": 0.333, "formation_energy_eV_per_atom": -1.104, "structure_is_by_analogy": true}], "energy_above_that_mixture_meV_per_atom": 43}, "structure": {"cell": {"a": 7.062, "b": 12.237, "c": 8.209, "beta": 106.76}, "sites": [["Rb", "2a", 0, 0, 0], ["Rb", "4g", 0, 0.3263, 0], ["Y", "4h", 0, 0.166, 0.5], ["Cr", "2d", 0, 0.5, 0.5], ["Se", "4i", 0.2553, 0, 0.692], ["Se", "8j", 0.2175, 0.3454, 0.6889]], "relaxed_in": "r²SCAN+rVV10", "before_relaxation": {"source": "a calculated one from the Alexandria database", "space_group": "C2/m", "cell": {"a": 7.144, "b": 12.383, "c": 8.313, "beta": 106.76}, "sites": [["Rb", "2a", 0, 0, 0], ["Rb", "4g", 0, 0.3282, 0], ["Y", "4h", 0, 0.1661, 0.5], ["Cr", "2d", 0, 0.5, 0.5], ["Se", "4i", 0.2548, 0, 0.689], ["Se", "8j", 0.2167, 0.3456, 0.6871]]}}, "notes_on_the_results": {"notes": ["Through its 6 Se, Y shares edges with 3 Y and 3 Cr. Through its 6 Se, Cr shares edges with 6 Y. That count leaves out Rb.", "The formation energy is relative to bcc Rb, hcp Y (ferromagnetic in r²SCAN+rVV10, unlike the real metal; the moments lower that metal by about 40 meV per Y atom), antiferromagnetic bcc Cr and trigonal Se.", "The magnetic order is undecided, since the lowest states are too close to rank with confidence.", "The gap depends on the order: in r²SCAN+rVV10 and on the same k-points, another state, with opposed spins and no net moment, has a gap that is 0.07 eV wider.", "The band gap is indirect, from Γ to a point near k = (0.44, 0, −0.55). Both edges of the gap belong to the majority spin. The least direct gap within one spin lies at Γ. Here k is in the reciprocal axes of the conventional cell."], "on_the_method": {"known_error": "On compounds with a large volume per atom in our tests, it missed measured formation enthalpies by 0.06 eV per atom and volumes by 1.7% on average. Its competing phases and elements may have used any of our builds. Put on one zero, their energies agreed within 0.13 meV per atom in nine of ten, but about one magnetic run in fifty ended in another state."}}, "run_times": {"relaxation_and_ground_state": ["The learned potential PET-OMat, first guess at the structure, which DFT may not use (12 atoms): 7 s on 4 vCPUs (AMD EPYC).", "r²SCAN+rVV10 single point, 6 runs (12 atoms, spin-polarised): from 20 s (3×3×3 k-mesh, light settings) to 32 s (30 k-points) on 4 vCPUs (Intel Xeon), summing to 2.3 min.", "r²SCAN+rVV10 single point, 8 runs (spin-polarised): from 8 s (24 atoms, 12 k-points, light settings) to 35 s (24 atoms, 54 k-points) on 16 vCPUs, summing to 2.2 min.", "r²SCAN+rVV10 relaxation (12 atoms, 30 k-points, spin-polarised, 5 steps): 17 s on 16 vCPUs (Intel Xeon).", "r²SCAN+rVV10 single point with band energies, 3 runs (12 atoms, 108 k-points, spin-polarised): from 22 s (bands at 20 k-points) to 25 s (bands at 78 k-points) on 16 vCPUs (Intel Xeon), summing to 71 s.", "Together these used 69 vCPU-minutes."]}}